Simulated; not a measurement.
{"formula": "U3Hf2ZrN6", "space_group": "C2/m", "property": "electric field gradients and quadrupole couplings", "method": {"name": "r²SCAN", "program": "dft", "known_error": "In our tests on 74 crystals, none a known magnet or with a U, 83 quadrupole couplings lay typically 10% from the measured ones, but small ones can be far off, and in four salts with nearly degenerate d orbitals Fe's Mössbauer splittings were mostly 1.6 to 3 times too large."}, "notes": ["The gradients are for atoms at rest. Vzz is the tensor's principal value of largest size. A coupling is the size of eQVzz/h, for the isotope's tabulated quadrupole moment Q (Stone, IAEA, INDC(NDS)-0833, 2021). A site's number counts its element's sites in the structure's order.", "Spin–orbit coupling is left out, which can move the gradients at and beside U and Hf. In our tests it moved some heavy elements' by next to nothing, and Bi's in Bi₂Se₃ by over half.", "The gradients are those of the magnetic state, whose order, uneven filling of the orbitals or slight distortion can give a site a gradient or an asymmetry that the structure's symmetry forbids. Where it makes a site's atoms differ, the largest is given. An NQR line leaves out the hyperfine field of that order, which would split it.", "The remaining notes are on the crystal's structure and ground state.", "A partly filled 5f shell has several states in r²SCAN, and a calculation can end in one that is up to 0.1 eV per atom above the lowest, with another gap and another ranking of the magnetic orders. In our tests, r²SCAN's volumes for metals with moments on uranium ran from 4% too small to 7% too large. In our tests against measurement, r²SCAN bound U₂N₃ too strongly, by 0.12 to 0.15 eV per atom, though it had UN's formation energy right.", "DFT can miss strong correlation in the 5f bands of uranium, so the real states at the Fermi level may be quite different.", "r²SCAN can give a metal moments that are too large, or that the real one lacks, and can choose the wrong order."], "caution": "Some of these results are doubtful; see the notes after them.", "structure": {"cell": {"a": 5.65, "b": 9.785, "c": 6.021, "beta": 108.24}, "sites": [["U", "2a", 0, 0, 0], ["U", "4g", 0, 0.3338, 0], ["Hf", "4h", 0, 0.1667, 0.5], ["Zr", "2d", 0, 0.5, 0.5], ["N", "4i", 0.2347, 0, 0.718], ["N", "8j", 0.2418, 0.3311, 0.7185]], "relaxed_in": "r²SCAN", "starting_structure": "a calculated one from the Alexandria database"}, "values": {"sites": {"U1": {"Vzz_1e21_V_per_m2": null}, "U2": {"Vzz_1e21_V_per_m2": null}, "Hf": {"Vzz_1e21_V_per_m2": 0.17, "asymmetry": 0.37, "isotope": "177Hf", "quadrupole_coupling_size_MHz": 13.8, "highest_NQR_line_MHz": 2.92}, "Zr": {"Vzz_1e21_V_per_m2": 0.26, "asymmetry": 0.42, "isotope": "91Zr", "quadrupole_coupling_size_MHz": 1.12, "highest_NQR_line_MHz": 0.325}, "N1": {"Vzz_1e21_V_per_m2": -0.15, "asymmetry": 0.56, "Vzz_axis": "at 77° to its shortest bond (to Hf)", "isotope": "14N", "quadrupole_coupling_size_MHz": 0.075, "highest_NQR_line_MHz": 0.067}, "N2": {"Vzz_1e21_V_per_m2": -0.14, "asymmetry": 0.44, "Vzz_axis": "towards a neighbouring U", "isotope": "14N", "quadrupole_coupling_size_MHz": 0.07, "highest_NQR_line_MHz": 0.06}}}, "ground_state": {"method": "r²SCAN", "program": "dft", "energy_above_hull_meV_per_atom": 1, "magnetic_order": "ferromagnetic"}, "notes_on_the_results": {"notes": ["In 10²¹ V/m², Vzz comes out as −25.9 (asymmetry 0.00) at U1 and −25.4 (asymmetry 0.02) at U2. That isn't given as a value, since the f shell may be partly filled, and this calculation can't be relied on for which of its orbitals are filled.", "By Löwdin's projections, N1's p orbital along the axis of Vzz holds 1.36 electrons, and the two across it 1.37 each on average; N2's p orbital along the axis of Vzz holds 1.37 electrons, and the two across it 1.37 each on average. These counts move charge from anions to cations, so they compare only between sites with like neighbours, and to about 0.03 electron. In our tests an imbalance of under 0.2 electron followed the gradient poorly.", "At Hf and Zr, a coarser mesh of k-points may change the gradient by up to a quarter, or by 0.04 × 10²¹ V/m² where it is small.", "The remaining notes are on the crystal's structure and ground state.", "The ground state's moments on uranium are the spins alone, without the orbital moments that spin–orbit coupling brings. The real moments on uranium, and their order, may be quite different, and in many such metals they vanish."]}, "run_times": {"this_property": ["r²SCAN single point with electric field gradients, 2 runs (12 atoms, spin-polarised): 41 s (525 k-points) and 83 s (1,210 k-points) on 16 vCPUs (AMD EPYC).", "r²SCAN single point (12 atoms, 648 k-points, spin-polarised): 50 s on 16 vCPUs (AMD EPYC).", "Together these used 46 vCPU-minutes."]}}